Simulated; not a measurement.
{"material": "Sr₀.₅Ca₀.₅ZrO₃/SrSnO₃ on Sr₀.₅Ca₀.₅ZrO₃(001)", "family": "junctions of perovskite oxides", "design": {"substrate": "Sr0.5Ca0.5ZrO3", "face": "001", "first": "Sr0.5Ca0.5ZrO3", "second": "SrSnO3"}, "junction": "Sr₀.₅Ca₀.₅ZrO₃/SrSnO₃ on Sr₀.₅Ca₀.₅ZrO₃(001)", "structure": "perovskite", "substrate": "Sr₀.₅Ca₀.₅ZrO₃", "face": "(001)", "method": {"program": "dft", "version": "0.2.0 for most permittivities and relaxations of superlattices", "settings": "PAW at 520 eV. Each layer is relaxed in r²SCAN as a strained bulk crystal. Its band edges are those of a dielectric-dependent hybrid, which is PBE0 with its share of exact exchange set once to the inverse of the layer's electronic permittivity in r²SCAN. r²SCAN adds the shifts from a finer k-mesh and from spin–orbit coupling. The potentials at the atoms of an r²SCAN superlattice line up the two layers, whose middles are held while the interfaces relax, and the barriers are the mean of its two interfaces'."}, "check_against_measurements": {"summary": "The barrier for holes was compared with five measured junctions (Schafranek et al., 2011; Treske et al., 2015; Baniecki et al., 2017; Kim et al., 2019; Hoffmann et al., 2026), which are too few for a verdict. Two of the five are photoemission values that their authors think 0.3 and 0.4 eV too small, and two more junctions were left out since laboratories disagree. Its mean error was 0.58 eV in a value, more than the measured values' mean size of 0.34 eV, and 0.43 eV in a change between two junctions, which beats predicting no change (0.73 eV) only through one of the five. Two barriers calculated as 1.1 eV were measured as 0.16 and 0.30 eV, and one calculated as −0.54 eV as 0.15 eV. HSE06, which hadn't been chosen beforehand, did better on the same five, with 0.37 eV in a value and 0.16 eV in a change. The barrier for electrons did worse than predicting no change, with a mean error of 1.2 eV on six junctions, whose values were derived from valence offsets and gaps, or from tunnelling fits that their authors call underestimates (Kim et al., 2017 and 2019; Cho et al., 2021). Alloys and the gaps are unchecked.", "properties": {"barrier for holes": {"bar": "missed, with too few cases, an error in a change of 0.43 eV, against a bar of 0.35 and 0.73 for predicting no change, and an error in a value of 0.58 eV, against a bar of 0.17", "least_change_taken_as_resolved": "0.75 eV"}}, "failed": {"barrier for electrons": "an error in a change of 0.83 eV, against a bar of 0.13 and 0.27 for predicting no change"}}, "warnings": "An alloy is one small ordered cell, the interfaces are undoped, and the atoms don't vibrate. Whether a layer could be grown, or would relax its strain, separate or take another structure, is untested. Each bulk layer keeps a centre of inversion, so a ferroelectric is calculated unpolarised. The superlattice's free planes can polarise. In five junctions with a titanate, barring their moves in the plane changed the r²SCAN line-up by up to 0.05 eV. Relaxed in the DFT code's r²SCAN, eleven alloys' lattice constants lay from 0.1% below to 0.8% above the interpolated ones, so an alloy's strains can be out by that much. Two B cations in equal amounts are in rock-salt order, whose gap may be far from a random alloy's. The layers share an AO plane at one interface and a BO₂ plane at the other, and the barriers are the mean of the two. Those planes leave no charge even where the cations' valences differ, so any electron gas is left out.", "definitions": "The barrier for electrons is the second layer's conduction edge less the first's, and that for holes is the first's valence edge less the second's. Of the four methods, the last is the result, and the only one that the check against measurements speaks of. The substrate only sets the lattice in the plane. Strain is positive under tension, against a lattice that in an alloy is interpolated linearly between calculated ones.", "barriers_from_the_first_layer_into_the_second_eV": {"r²SCAN": {"electrons": -1.69, "holes": -0.09}, "HSE06": {"electrons": -1.902, "holes": -0.015}, "dielectric-dependent hybrid": {"electrons": -1.889, "holes": 0.082}, "that hybrid with spin–orbit coupling": {"electrons": -1.883, "holes": 0.102}}, "calculated_alignment": "staggered (type II)", "layers": [{"material": "Sr₀.₅Ca₀.₅ZrO₃", "is_an_ordered_model_of_an_alloy": true, "strains_along_the_cell_vectors_in_the_plane_percent": [0.0, 0.0], "principal_strains_in_the_plane_percent": [0.0, 0.0], "strain_along_the_growth_percent": 0.19, "mean_bonds_A": {"Zr–O": 2.101}, "mean_B_O_B_angles_degrees": {"in the plane": 150.5, "across the plane": 150.3}, "electronic_permittivity_r2scan": 4.26, "share_of_exact_exchange": 0.235, "orbitals_of_the_edges_r2scan": {"valence": {"O 2p": 0.975, "Ca 4s": 0.006}, "conduction": {"O 2p": 0.031, "Zr 4d": 0.968}}, "gap_eV": {"r²SCAN": 4.365, "HSE06": 5.409, "dielectric-dependent hybrid": 6.024, "that hybrid with spin–orbit coupling": 6.002}, "structure_before_relaxing_A": {"symbols": ["O", "O", "O", "O", "O", "O", "O", "O", "O", "O", "O", "O", "Zr", "Zr", "Zr", "Zr", "Sr", "Ca", "Sr", "Ca"], "cell": [[5.742, 0.0, 0.0], [0.0, 5.742, 0.0], [0.0, 0.0, 8.12]], "positions": [[1.29195, 1.57905, -0.20301], [4.16295, 1.29195, 0.20301], [1.57905, 4.45005, -0.20301], [4.45005, 4.16295, 0.20301], [0.287085, 0.0, 2.03], [2.583915, 2.871, 2.03], [1.29195, 1.57905, 4.26301], [4.16295, 1.29195, 3.85699], [1.57905, 4.45005, 4.26301], [4.45005, 4.16295, 3.85699], [-0.287085, 0.0, 6.09], [3.158085, 2.871, 6.09], [0.0, 0.0, 0.0], [2.871, 2.871, 0.0], [0.0, 0.0, 4.06], [2.871, 2.871, 4.06], [2.871, 0.0, 2.03], [0.0, 2.871, 2.03], [2.871, 0.0, 6.09], [0.0, 2.871, 6.09]]}, "structure_after_relaxing_A": {"symbols": ["O", "O", "O", "O", "O", "O", "O", "O", "O", "O", "O", "O", "Zr", "Zr", "Zr", "Zr", "Sr", "Ca", "Sr", "Ca"], "cell": [[5.742, 0.0, 0.0], [0.0, 5.742, 0.0], [0.0, 0.0, 8.13526]], "positions": [[1.158701, 1.713697, 7.690442], [4.039249, 1.169483, 0.29071], [1.702751, 4.572517, 7.84455], [4.583299, 4.028303, 0.444819], [0.442352, 0.276842, 2.033815], [2.318331, 2.921361, 2.033815], [1.158701, 1.713697, 4.512449], [4.039249, 1.169483, 3.77692], [1.702751, 4.572517, 4.35834], [4.583299, 4.028303, 3.622812], [5.299648, -0.276842, 6.101445], [3.423669, 2.820639, 6.101445], [-0.0, 0.0, 0.0], [2.871, 2.871, 0.0], [-0.0, 0.0, 4.06763], [2.871, 2.871, 4.06763], [2.905873, -0.206083, 2.033815], [-0.030872, 2.656622, 2.033815], [2.836127, 0.206083, 6.101445], [0.030872, 3.085378, 6.101445]]}}, {"material": "SrSnO₃", "is_an_ordered_model_of_an_alloy": false, "strains_along_the_cell_vectors_in_the_plane_percent": [0.33, 0.33], "principal_strains_in_the_plane_percent": [0.33, 0.33], "strain_along_the_growth_percent": -0.31, "mean_bonds_A": {"Sn–O": 2.063}, "mean_B_O_B_angles_degrees": {"in the plane": 158.6, "across the plane": 157.6}, "electronic_permittivity_r2scan": 3.99, "share_of_exact_exchange": 0.25, "orbitals_of_the_edges_r2scan": {"valence": {"O 2p": 0.992, "Sr 4p": 0.006}, "conduction": {"O 2s": 0.234, "O 2p": 0.212, "Sn 5s": 0.455, "Sr 4s": 0.007, "Sr 5s": 0.092}}, "gap_eV": {"r²SCAN": 2.585, "HSE06": 3.493, "dielectric-dependent hybrid": 4.216, "that hybrid with spin–orbit coupling": 4.221}, "structure_before_relaxing_A": {"symbols": ["O", "O", "O", "O", "O", "O", "O", "O", "O", "O", "O", "O", "Sn", "Sn", "Sn", "Sn", "Sr", "Sr", "Sr", "Sr"], "cell": [[5.742, 0.0, 0.0], [0.0, 5.742, 0.0], [0.0, 0.0, 8.07792]], "positions": [[1.29195, 1.57905, -0.201937], [4.16295, 1.29195, 0.201937], [1.57905, 4.45005, -0.201937], [4.45005, 4.16295, 0.201937], [0.287116, 0.0, 2.01948], [2.583884, 2.871, 2.01948], [1.29195, 1.57905, 4.240897], [4.16295, 1.29195, 3.837023], [1.57905, 4.45005, 4.240897], [4.45005, 4.16295, 3.837023], [-0.287116, 0.0, 6.05844], [3.158116, 2.871, 6.05844], [0.0, 0.0, 0.0], [2.871, 2.871, 0.0], [0.0, 0.0, 4.03896], [2.871, 2.871, 4.03896], [2.871, 0.0, 2.01948], [0.0, 2.871, 2.01948], [2.871, 0.0, 6.05844], [0.0, 2.871, 6.05844]]}, "structure_after_relaxing_A": {"symbols": ["O", "O", "O", "O", "O", "O", "O", "O", "O", "O", "O", "O", "Sn", "Sn", "Sn", "Sn", "Sr", "Sr", "Sr", "Sr"], "cell": [[5.742, 0.0, 0.0], [0.0, 5.742, 0.0], [0.0, 0.0, 8.068787]], "positions": [[1.256347, 1.612764, 7.779654], [4.127347, 1.258236, 0.289133], [1.614653, 4.483764, 7.779654], [4.485653, 4.129236, 0.289133], [0.392332, 0.078809, 2.017197], [2.478668, 2.949809, 2.017197], [1.256347, 1.612764, 4.323526], [4.127347, 1.258236, 3.74526], [1.614653, 4.483764, 4.323526], [4.485653, 4.129236, 3.74526], [5.349668, -0.078809, 6.05159], [3.263332, 2.792191, 6.05159], [0.0, 0.0, -0.0], [2.871, 2.871, -0.0], [0.0, 0.0, 4.034393], [2.871, 2.871, 4.034393], [2.902483, -0.150544, 2.017197], [-0.031483, 2.720456, 2.017197], [2.839517, 0.150544, 6.05159], [0.031483, 3.021544, 6.05159]]}}], "superlattice": {"thicknesses_A": {"Sr₀.₅Ca₀.₅ZrO₃": 22.4, "SrSnO₃": 26.2}, "atoms_held": [1, 3, 6, 8, 11, 14, 17, 20, 23, 26, 29, 31, 34, 36, 39, 42, 45, 48, 51, 53, 56, 59, 63, 66, 70, 73, 76, 79, 82, 85, 89, 92, 95, 98, 102, 105, 108, 111, 115, 118], "structure_before_relaxing_A": {"symbols": ["O", "O", "O", "O", "O", "O", "O", "O", "O", "O", "O", "O", "O", "O", "O", "O", "O", "O", "O", "O", "O", "O", "O", "O", "O", "O", "O", "O", "O", "O", "O", "O", "O", "Zr", "Zr", "Zr", "Zr", "Zr", "Zr", "Zr", "Zr", "Zr", "Zr", "Zr", "Sr", "Sr", "Sr", "Ca", "Ca", "Ca", "Sr", "Sr", "Ca", "Ca", "Ca", "O", "O", "O", "O", "O", "O", "O", "O", "O", "O", "O", "O", "O", "O", "O", "O", "O", "O", "O", "O", "O", "O", "O", "O", "O", "O", "O", "O", "O", "O", "O", "O", "O", "O", "O", "O", "O", "O", "O", "Sn", "Sn", "Sn", "Sn", "Sn", "Sn", "Sn", "Sn", "Sn", "Sn", "Sn", "Sn", "Sn", "Sr", "Sr", "Sr", "Sr", "Sr", "Sr", "Sr", "Sr", "Sr", "Sr", "Sr", "Sr", "Sr"], "cell": [[5.742, 0.0, 0.0], [0.0, 5.742, 0.0], [0.0, 0.0, 48.595523]], "positions": [[1.158701, 1.713697, 48.150705], [1.158701, 1.713697, 7.690442], [1.158701, 1.713697, 15.825702], [4.039249, 1.169483, 8.42597], [4.039249, 1.169483, 16.56123], [1.702751, 4.572517, 48.304813], [1.702751, 4.572517, 7.84455], [1.702751, 4.572517, 15.97981], [4.583299, 4.028303, 8.580079], [4.583299, 4.028303, 16.715339], [0.442352, 0.276842, 2.033815], [0.442352, 0.276842, 10.169075], [0.442352, 0.276842, 18.304335], [2.318331, 2.921361, 2.033815], [2.318331, 2.921361, 10.169075], [2.318331, 2.921361, 18.304335], [1.158701, 1.713697, 4.512449], [1.158701, 1.713697, 12.647709], [1.158701, 1.713697, 20.782969], [4.039249, 1.169483, 3.77692], [4.039249, 1.169483, 11.91218], [4.039249, 1.169483, 20.04744], [1.702751, 4.572517, 4.35834], [1.702751, 4.572517, 12.4936], [1.702751, 4.572517, 20.62886], [4.583299, 4.028303, 3.622812], [4.583299, 4.028303, 11.758072], [4.583299, 4.028303, 19.893332], [5.299648, 5.465158, 6.101445], [5.299648, 5.465158, 14.236705], [3.423669, 2.820639, 6.101445], [3.423669, 2.820639, 14.236705], [3.423669, 2.820639, 22.371965], [0.0, 0.0, -0.0], [0.0, 0.0, 8.13526], [0.0, 0.0, 16.27052], [2.871, 2.871, 8.13526], [2.871, 2.871, 16.27052], [0.0, 0.0, 4.06763], [0.0, 0.0, 12.20289], [0.0, 0.0, 20.33815], [2.871, 2.871, 4.06763], [2.871, 2.871, 12.20289], [2.871, 2.871, 20.33815], [2.905873, 5.535917, 2.033815], [2.905873, 5.535917, 10.169075], [2.905873, 5.535917, 18.304335], [5.711128, 2.656622, 2.033815], [5.711128, 2.656622, 10.169075], [5.711128, 2.656622, 18.304335], [2.836127, 0.206083, 6.101445], [2.836127, 0.206083, 14.236705], [0.030872, 3.085378, 6.101445], [0.030872, 3.085378, 14.236705], [0.030872, 3.085378, 22.371965], [1.256347, 1.612764, 24.100029], [1.256347, 1.612764, 32.168816], [1.256347, 1.612764, 40.237603], [4.127347, 1.258236, 24.678295], [4.127347, 1.258236, 32.747082], [4.127347, 1.258236, 40.815869], [4.127347, 1.258236, 0.289133], [1.614653, 4.483764, 24.100029], [1.614653, 4.483764, 32.168816], [1.614653, 4.483764, 40.237603], [4.485653, 4.129236, 24.678295], [4.485653, 4.129236, 32.747082], [4.485653, 4.129236, 40.815869], [4.485653, 4.129236, 0.289133], [0.392332, 0.078809, 26.406359], [0.392332, 0.078809, 34.475146], [0.392332, 0.078809, 42.543933], [2.478668, 2.949809, 26.406359], [2.478668, 2.949809, 34.475146], [2.478668, 2.949809, 42.543933], [1.256347, 1.612764, 28.712688], [1.256347, 1.612764, 36.781475], [1.256347, 1.612764, 44.850262], [4.127347, 1.258236, 28.134422], [4.127347, 1.258236, 36.203209], [4.127347, 1.258236, 44.271996], [1.614653, 4.483764, 28.712688], [1.614653, 4.483764, 36.781475], [1.614653, 4.483764, 44.850262], [4.485653, 4.129236, 28.134422], [4.485653, 4.129236, 36.203209], [4.485653, 4.129236, 44.271996], [5.349668, 5.663191, 22.371965], [5.349668, 5.663191, 30.440752], [5.349668, 5.663191, 38.509539], [5.349668, 5.663191, 46.578326], [3.263332, 2.792191, 30.440752], [3.263332, 2.792191, 38.509539], [3.263332, 2.792191, 46.578326], [0.0, 0.0, 24.389162], [0.0, 0.0, 32.457949], [0.0, 0.0, 40.526736], [2.871, 2.871, 24.389162], [2.871, 2.871, 32.457949], [2.871, 2.871, 40.526736], [2.871, 2.871, 0.0], [0.0, 0.0, 28.423555], [0.0, 0.0, 36.492342], [0.0, 0.0, 44.561129], [2.871, 2.871, 28.423555], [2.871, 2.871, 36.492342], [2.871, 2.871, 44.561129], [2.902483, 5.591456, 26.406359], [2.902483, 5.591456, 34.475146], [2.902483, 5.591456, 42.543933], [5.710517, 2.720456, 26.406359], [5.710517, 2.720456, 34.475146], [5.710517, 2.720456, 42.543933], [2.839517, 0.150544, 22.371965], [2.839517, 0.150544, 30.440752], [2.839517, 0.150544, 38.509539], [2.839517, 0.150544, 46.578326], [0.031483, 3.021544, 30.440752], [0.031483, 3.021544, 38.509539], [0.031483, 3.021544, 46.578326]]}, "structure_after_relaxing_A": {"symbols": ["O", "O", "O", "O", "O", "O", "O", "O", "O", "O", "O", "O", "O", "O", "O", "O", "O", "O", "O", "O", "O", "O", "O", "O", "O", "O", "O", "O", "O", "O", "O", "O", "O", "Zr", "Zr", "Zr", "Zr", "Zr", "Zr", "Zr", "Zr", "Zr", "Zr", "Zr", "Sr", "Sr", "Sr", "Ca", "Ca", "Ca", "Sr", "Sr", "Ca", "Ca", "Ca", "O", "O", "O", "O", "O", "O", "O", "O", "O", "O", "O", "O", "O", "O", "O", "O", "O", "O", "O", "O", "O", "O", "O", "O", "O", "O", "O", "O", "O", "O", "O", "O", "O", "O", "O", "O", "O", "O", "O", "Sn", "Sn", "Sn", "Sn", "Sn", "Sn", "Sn", "Sn", "Sn", "Sn", "Sn", "Sn", "Sn", "Sr", "Sr", "Sr", "Sr", "Sr", "Sr", "Sr", "Sr", "Sr", "Sr", "Sr", "Sr", "Sr"], "cell": [[5.742, 0.0, 0.0], [0.0, 5.742, 0.0], [0.0, 0.0, 48.595523]], "positions": [[1.25689, 1.646036, 48.272278], [1.158701, 1.713697, 7.690442], [1.160867, 1.714556, 15.824048], [4.039249, 1.169483, 8.42597], [4.036476, 1.171739, 16.558984], [1.675411, 4.52468, 48.33878], [1.702751, 4.572517, 7.84455], [1.700961, 4.57512, 15.98398], [4.583299, 4.028303, 8.580079], [4.58175, 4.033309, 16.726622], [0.426127, 0.255081, 2.04864], [0.442352, 0.276842, 10.169075], [0.437779, 0.290033, 18.310442], [2.332791, 2.931904, 2.031163], [2.318331, 2.921361, 10.169075], [2.319349, 2.924756, 18.311284], [1.157324, 1.713873, 4.504317], [1.158701, 1.713697, 12.647709], [1.137142, 1.75063, 20.781932], [4.031702, 1.1621, 3.783309], [4.039249, 1.169483, 11.91218], [4.037472, 1.188289, 20.051039], [1.702238, 4.571194, 4.361924], [1.702751, 4.572517, 12.4936], [1.718949, 4.606998, 20.608737], [4.58993, 4.01994, 3.621293], [4.583299, 4.028303, 11.758072], [4.58028, 4.046498, 19.92806], [5.295458, 5.461211, 6.105303], [5.299648, 5.465158, 14.236705], [3.423732, 2.820538, 6.098654], [3.423669, 2.820639, 14.236705], [3.38657, 2.816558, 22.386906], [0.015921, 0.006903, 0.025305], [0.0, 0.0, 8.13526], [-0.001072, 0.005947, 16.273071], [2.871, 2.871, 8.13526], [2.870727, 2.874554, 16.272849], [-0.004779, -0.0025, 4.076429], [0.0, 0.0, 12.20289], [0.00398, 0.017434, 20.342105], [2.873981, 2.874984, 4.066464], [2.871, 2.871, 12.20289], [2.857053, 2.877432, 20.342616], [2.900314, 5.556503, 2.015964], [2.905873, 5.535917, 10.169075], [2.905877, 5.543739, 18.312431], [5.702691, 2.653892, 2.015314], [5.711128, 2.656622, 10.169075], [5.705497, 2.669614, 18.332052], [2.834404, 0.208235, 6.100728], [2.836127, 0.206083, 14.236705], [0.032204, 3.08367, 6.097976], [0.030872, 3.085378, 14.236705], [0.030003, 3.096597, 22.426304], [1.193825, 1.657437, 24.008865], [1.256347, 1.612764, 32.168816], [1.256444, 1.613218, 40.235347], [4.081997, 1.216766, 24.677698], [4.127347, 1.258236, 32.747082], [4.127689, 1.25912, 40.814939], [4.110277, 1.262421, 0.314432], [1.603483, 4.471808, 24.063777], [1.614653, 4.483764, 32.168816], [1.614637, 4.484545, 40.237574], [4.489261, 4.111186, 24.726764], [4.485653, 4.129236, 32.747082], [4.485943, 4.130413, 40.814333], [4.533849, 4.067946, 0.397572], [0.407483, 0.097679, 26.390272], [0.392332, 0.078809, 34.475146], [0.395062, 0.085115, 42.542292], [2.462572, 2.928137, 26.394046], [2.478668, 2.949809, 34.475146], [2.475979, 2.949862, 42.544955], [1.257961, 1.604512, 28.718677], [1.256347, 1.612764, 36.781475], [1.264528, 1.610345, 44.856213], [4.128161, 1.249686, 28.131172], [4.127347, 1.258236, 36.203209], [4.128257, 1.264326, 44.272236], [1.617035, 4.478251, 28.70091], [1.614653, 4.483764, 36.781475], [1.614564, 4.485336, 44.852578], [4.486591, 4.122658, 28.124707], [4.485653, 4.129236, 36.203209], [4.484603, 4.13197, 44.250602], [5.327636, 5.515877, 22.38068], [5.352208, 5.656856, 30.436459], [5.349668, 5.663191, 38.509539], [5.359384, 5.652467, 46.567609], [3.262177, 2.792299, 30.436399], [3.263332, 2.792191, 38.509539], [3.287532, 2.816125, 46.58715], [-0.017171, -0.006167, 24.376309], [0.0, 0.0, 32.457949], [0.000314, 0.000814, 40.52556], [2.874656, 2.868621, 24.372696], [2.871, 2.871, 32.457949], [2.870576, 2.871796, 40.528047], [2.866077, 2.874167, 0.032257], [0.00329, -0.005515, 28.415014], [0.0, 0.0, 36.492342], [-0.003721, -0.000133, 44.555216], [2.869469, 2.860461, 28.415071], [2.871, 2.871, 36.492342], [2.876694, 2.878458, 44.565781], [2.908573, 5.565499, 26.416475], [2.902483, 5.591456, 34.475146], [2.902984, 5.59363, 42.542177], [5.70683, 2.705337, 26.398478], [5.710517, 2.720456, 34.475146], [5.711362, 2.720194, 42.538681], [2.835596, 0.185481, 22.404081], [2.839863, 0.146262, 30.439022], [2.839517, 0.150544, 38.509539], [2.839791, 0.17489, 46.558251], [0.031333, 3.01914, 30.439014], [0.031483, 3.021544, 38.509539], [0.040447, 3.023171, 46.563174]]}}, "run_times": ["r²SCAN relaxation of a strained layer in the DFT code, 4 runs (20 atoms): 57 to 215 s each on 16 vCPUs (AMD EPYC, Intel Xeon).", "r²SCAN bands and permittivity of a strained layer in the DFT code, 2 runs (20 atoms): 90 to 98 s each on 16 vCPUs (AMD EPYC, Intel Xeon).", "r²SCAN, HSE06, dielectric-dependent hybrid and spin–orbit levels of a strained layer in the DFT code, 2 runs (20 atoms): 245 to 279 s each on 16 vCPUs (Intel Xeon).", "r²SCAN relaxation of the superlattice (120 atoms): 169 s on 16 vCPUs (AMD EPYC)."]}